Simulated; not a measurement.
{"formula": "CaSO4", "space_group": "Cmcm", "property": "point defect", "of": {"defect": "Na on Ca's site"}, "method": {"name": "r²SCAN supercell at one k-point, searched from several starting structures in PBEsol, corrected for its size, and set against HSE06's band edges", "program": "VASP 6.6.1, with our DFT code for the band edges and the permittivity, and pydefect 0.10.1 for the correction", "known_error": "Twenty-four acceptors' levels were 0.26 eV from measured ones on average, and mostly too deep, and localised holes were up to 0.8 eV too deep; formation energies were 0.5 eV off for Schottky and Frenkel pairs, nearly all in halides, and a like calculation of neutral oxygen vacancies was 0.8 eV off."}, "notes": ["Charges from +1 to −1 were calculated, in a supercell of 72 atoms whose images lie 9.9 Å apart. There, at one mean-value k-point, away from Γ, VASP relaxed six defect structures with PBEsol, and then, with r²SCAN, the best at each charge that the defect held. A relaxation stops, often at its first step in the second functional, once it is predicted to gain under 4 meV more in the first or 8 meV in the second, and that gain is counted. One that runs out of steps may have up to 50 meV left. The size correction (after Kumagai and Oba) uses a static permittivity of 5.8 to 7.3 by axis.", "The remaining notes are on the crystal's structure and ground state.", "The gap in r²SCAN is typically 20 to 30% too narrow, by our tests."], "caution": "Some of these results are doubtful; see the notes after them.", "structure": {"cell": {"a": 7.005, "b": 6.203, "c": 7.011}, "sites": [["Ca", "4c", 0, 0.1495, 0.25], ["S", "4c", 0, 0.6531, 0.25], ["O", "8f", 0, 0.2036, 0.5813], ["O", "8g", 0.1702, 0.512, 0.25]], "relaxed_in": "r²SCAN", "starting_structure": "a measured one from the Crystallography Open Database"}, "values": {"host_band_gap_eV": 8.09, "stable_charges": [0, -1], "further_charges_may_be_stable": true, "transition_levels": [{"charges": "0/-1", "above_valence_band_eV": 1.71, "below_conduction_band_eV": 6.38, "kind": "hole localised at the defect"}], "formation_energy_with_fermi_level_at_valence_band_top_eV": {"0": 1.09, "-1": 2.8}, "formation_energy_with_fermi_level_in_mid_gap_eV": -1.25, "growth_for_these_energies": {"favours_the_defect": "most", "chemical_potentials_from_elements_at_0_K_eV": {"Na": -3.62, "Ca": -7.81}, "in_equilibrium_with": ["O₂ gas at 1000 K and 1 bar", "solid Na₂S₂O₇ from the Materials Project"]}, "unpaired_electrons": {"0": 1, "-1": 0}, "capture_of_a_carrier": {"charge_before": 0, "captures": "electron", "zero_phonon_line_eV": 6.39, "relaxation_energy_eV": 1.38, "mean_phonon_energy_meV": 80, "huang_rhys_factor": 17.3, "classical_barrier_to_nonradiative_capture_eV": 4.53, "emission_peak_if_radiative_eV": 5.0, "emission_width_at_300_K_eV": 0.82}}, "ground_state": {"method": "r²SCAN", "program": "our DFT code", "energy_above_hull_meV_per_atom": 0, "magnetic_order": "none"}, "notes_on_the_results": {"notes": ["Aligned by the mean electrostatic potential, HSE06's valence-band top lies 0.83 eV below r²SCAN's, and its conduction-band bottom 0.36 eV above r²SCAN's, whose gap is 6.90 eV with the supercell's settings. Unless it is said below, a deep level stays put while those edges move, so its depth changes by that edge's shift.", "At the level (0/−1) the hole is localised on a pair of O that were 2.42 Å apart. Its energy is taken from the orbital that it empties, in the distorted cell with that orbital filled, since r²SCAN would spread it out, and moves with the valence-band top from r²SCAN to HSE06. It isn't known whether the defect can turn positive, since no starting structure put a second hole into the first one's distortion.", "At a charge of −1, it has 8 O at 2.37 to 2.62 Å, where Ca had 8 O at 2.35 to 2.55 Å. At a charge of 0 the defect has the localised hole. It is shared by two O, which close from 2.42 to 2.23 Å and hold 48% and 41% of its orbital.", "At a charge of 0 the defect can capture an electron from the conduction-band bottom, which frees 6.39 eV. The atoms then move, by 2.5 amu^½ Å in mass-weighted distance, and give 1.38 eV to phonons, so the emission peaks at 5.00 eV. Of that relaxation, 0.44 eV is the correction for the cell's size, mostly for the ions' polarisation beyond it. The motion and its forces are only those within the cell. By the forces that set off that motion, the phonons' mean energy is 80 meV, and so the Huang–Rhys factor is 17. That makes the band 0.78 eV wide at half its height in the cold, and 0.82 eV at 300 K. The two states' parabolas cross 4.5 eV up, which is the classical barrier to capture without light. Any error in HSE06's gap passes into these energies. Stiff modes rule the phonons' mean energy, so the Huang–Rhys factor is a lower bound. In our tests in GaN, this method's emission peaks were 0.15 to 0.9 eV too low.", "By this method a hole also traps itself in the perfect crystal, by 0.80 eV, so no more than the rest of its depth binds it to the defect.", "O₂ is taken as no richer than at 1000 K and 1 bar, and all else is at 0 K. With the Fermi level less than 5.29 eV below the conduction-band bottom its energy is below zero, so it would form until it had pushed the Fermi level back.", "Only the nearest neighbours are listed, so longer bonds may be left out. HSE06 often makes so wide a gap too narrow, by a few tenths of an eV or, in the widest, by over 2 eV, so levels may lie further from one edge or both than is given, and one just inside the true gap may be missed. The edges' error also passes into the formation energies of charged states, and of those with a shallow or localised carrier."]}, "run_times": {"this_property": ["Our DFT code, r²SCAN single point (12 atoms, 72 k-points): 7 s on 4 vCPUs (AMD EPYC).", "Our DFT code, HSE06 single point (12 atoms, 32 k-points): 12 s on 16 vCPUs (AMD EPYC).", "Our DFT code, r²SCAN single point with band energies (12 atoms, 108 k-points, bands at 4 k-points): 8 s on 4 vCPUs (AMD EPYC).", "Our DFT code, r²SCAN DFPT Γ-point phonons, permittivity and Born charges with their ground state (12 atoms, 72 k-points, further k-points of its own for the field's response): 16 s on 16 vCPUs (AMD EPYC).", "pydefect, finite-size charge corrections, 14 runs: 2 to 4 s each on 4 vCPUs, summing to 42 s.", "Its runs, timed or not, include those on the perfect crystal, and any on an element, but not those behind its hull of competing phases."]}}